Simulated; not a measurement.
{"series": "Capture at the levels of Ga_Al–Zr_Al in α-Al₂O₃", "what_changes": "the charge", "about": "These values are gathered from the members' own records, and the series may have further members that aren't given here. A pair of members is compared in the methods that have both. The methods disagree on it if two put it in opposite orders, each by more than any stated margin, and it's otherwise too close to tell if one is within that margin. Signs are counted likewise. A percentage is null where the mean size is within the margin. Agreement between methods doesn't show that they're right.", "quantities": [{"quantity": "the level above the valence band, in eV", "methods_and_checks": ["DFT, in supercells of 120 to 224 sites, with the screened hybrid HSE06, r²SCAN with 1/ε∞ of exact exchange (DD-r²SCAN), the middle-range hybrid HISS and plain r²SCAN. Each has its own band edges and its own curves, along the line between the two charges' minima. A small v is a vacancy. HSE06's levels passed their lab check, missing 55 measured ones, mostly in Si, Ge and GaN, by 0.13 eV on average (10% of the gap), while HISS's and r²SCAN's failed it. HSE06's differences within a host missed by 0.14 eV, nearly their own mean size, its only three in oxides were about 0.4 eV too shallow, and no gate oxide or silicon nitride was checked."], "members": [{"member": "(+1/0)", "note": "0 is never the stable charge. Its own record has further notes.", "HSE06": 6.15, "DD-r²SCAN": 7.13, "HISS": 6.73, "r²SCAN": 5.42}, {"member": "(0/-1)", "note": "0 is never the stable charge. Its own record has further notes.", "HSE06": 6.0, "DD-r²SCAN": 7.28, "HISS": 6.82, "r²SCAN": 5.11}, {"member": "(-1/-2)", "HSE06": 7.82, "DD-r²SCAN": 8.91, "HISS": 8.51, "r²SCAN": 7.05}], "agreement": {"margin": 0.03, "all methods": {"on_each_member's_sign": {"agree": 3, "disagree": 0}}, "DD-r²SCAN against HSE06": {"on_each_member's_sign": {"agree": 3, "disagree": 0}, "mean_difference": 1.12, "mean_absolute_difference_as_percent_of_the_mean_size": 16.8, "mean_absolute_difference_in_changes_between_members_as_percent_of_their_mean_size": 16.5}, "HISS against HSE06": {"on_each_member's_sign": {"agree": 3, "disagree": 0}, "mean_difference": 0.697, "mean_absolute_difference_as_percent_of_the_mean_size": 10.5, "mean_absolute_difference_in_changes_between_members_as_percent_of_their_mean_size": 13.2}, "r²SCAN against HSE06": {"on_each_member's_sign": {"agree": 3, "disagree": 0}, "on_each_pair's_order": {"agree": 3, "disagree": 0}, "mean_difference": -0.797, "mean_absolute_difference_as_percent_of_the_mean_size": 12.0, "mean_absolute_difference_in_changes_between_members_as_percent_of_their_mean_size": 8.8}}}, {"quantity": "the mean of the two charges' relaxation energies, in eV", "methods_and_checks": ["DFT, in supercells of 120 to 224 sites, with the screened hybrid HSE06, r²SCAN with 1/ε∞ of exact exchange (DD-r²SCAN), the middle-range hybrid HISS and plain r²SCAN. Each has its own band edges and its own curves, along the line between the two charges' minima. A small v is a vacancy. These missed their lab check: 20 in HSE06, mostly in GaN, were too large by 0.17 eV on average (53% of their mean), as an offset and not a factor, though changes within a host were good to 28%."], "members": [{"member": "(+1/0)", "note": "0 is never the stable charge. Its own record has further notes.", "HSE06": 1.17, "DD-r²SCAN": 1.22, "HISS": 1.23, "r²SCAN": 1.12}, {"member": "(0/-1)", "note": "0 is never the stable charge. Its own record has further notes.", "HSE06": 2.37, "DD-r²SCAN": 2.54, "HISS": 2.5}, {"member": "(-1/-2)", "HSE06": 1.08, "DD-r²SCAN": 1.12, "HISS": 1.09, "r²SCAN": 1.12}], "agreement": {"margin": 0.03, "all methods": {"on_each_member's_sign": {"agree": 3, "disagree": 0}, "on_each_pair's_order": {"disagree": 0}}, "DD-r²SCAN against HSE06": {"on_each_member's_sign": {"agree": 3, "disagree": 0}, "on_each_pair's_order": {"agree": 3, "disagree": 0}, "mean_difference": 0.0867, "mean_absolute_difference_as_percent_of_the_mean_size": 5.6, "mean_absolute_difference_in_changes_between_members_as_percent_of_their_mean_size": 10.1}, "HISS against HSE06": {"on_each_member's_sign": {"agree": 3, "disagree": 0}, "on_each_pair's_order": {"agree": 3, "disagree": 0}, "mean_difference": 0.0667, "mean_absolute_difference_as_percent_of_the_mean_size": 4.3, "mean_absolute_difference_in_changes_between_members_as_percent_of_their_mean_size": 9.3}, "r²SCAN against HSE06": {"on_each_member's_sign": {"disagree": 0}, "on_each_pair's_order": {"agree": 0, "disagree": 0}, "mean_difference": -0.005, "mean_absolute_difference_as_percent_of_the_mean_size": 4.0, "mean_absolute_difference_in_changes_between_members_as_percent_of_their_mean_size": 100.0}}}, {"quantity": "the classical barrier to capturing an electron, in eV, where the level is in the gap and the curves give one under 2.5", "methods_and_checks": ["DFT, in supercells of 120 to 224 sites, with the screened hybrid HSE06, r²SCAN with 1/ε∞ of exact exchange (DD-r²SCAN), the middle-range hybrid HISS and plain r²SCAN. Each has its own band edges and its own curves, along the line between the two charges' minima. A small v is a vacancy. These missed their lab check: half of 16 in HSE06 were 0.12 to 2.3 eV where the measured activation energy is under 0.09, so a high one doesn't show that the real capture is slow."], "members": [{"member": "(+1/0)", "note": "0 is never the stable charge. Its own record has further notes. HSE06's, DD-r²SCAN's and HISS's rest on an extended curve."}, {"member": "(0/-1)", "note": "0 is never the stable charge. Its own record has further notes. HSE06's and DD-r²SCAN's rest on an extended curve."}, {"member": "(-1/-2)", "note": "DD-r²SCAN's rests on an extended curve.", "DD-r²SCAN": 0.01, "HISS": 0.0}]}]}